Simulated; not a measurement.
{"formula": "Zn4OS3", "space_group": "P-43m", "property": "dielectric response", "method": {"name": "r²SCAN perturbation theory, at 0 K", "program": "dft", "known_error": "In our tests against measurements, in r²SCAN, electronic permittivities of main-group and closed-shell compounds were typically 4% too high (65 crystals), and static ones under 20 were 4% off (85, mostly measured at room temperature)."}, "notes": ["The indices and the reflectance, at normal incidence, hold well below the gap and above the vibrations, and the polarisability is by Clausius and Mossotti's relation.", "Tensors have x along a and y in the plane of a and b, and a Born tensor is that of the atom at its site's listed position, with a row for each direction of the field.", "The listed frequencies are harmonic, at Γ and transverse, with each degenerate set given once. Stability away from Γ wasn't calculated.", "The static permittivity is for a cell that keeps its shape, so it leaves out any part from a piezoelectric strain.", "The remaining notes are on the crystal's structure and ground state.", "The gap of an oxide of Zn, Cd, In or tetravalent Sn in r²SCAN is often half the real one."], "caution": "Some of these results are doubtful; see the notes after them.", "values": {"static_permittivity": 9.44, "electronic_permittivity": 5.38, "ionic_permittivity": 4.06, "refractive_index": 2.32, "principal_refractive_indices": [2.319, 2.319, 2.319], "birefringence": 0.0, "reflectance_below_the_gap": 0.158, "electronic_polarisability_Å3_per_formula_unit": 19.7, "static_permittivity_tensor": [[9.44, 0, 0], [0, 9.44, 0], [0, 0, 9.44]], "electronic_permittivity_tensor": [[5.38, 0, 0], [0, 5.38, 0], [0, 0, 5.38]], "born_charges_e": [{"site": "Zn", "mean": 2.07, "tensor": [[2.07, 0.05, 0.05], [0.05, 2.07, 0.05], [0.05, 0.05, 2.07]]}, {"site": "O", "mean": -2.62}, {"site": "S", "mean": -1.88, "tensor": [[-1.56, 0, 0], [0, -2.04, 0], [0, 0, -2.04]]}], "infrared_active_frequencies_cm-1": [103, 280, 332, 400], "permittivity_that_each_adds": [0.07, 3.21, 0.24, 0.54], "other_optical_frequencies_cm-1": [97, 219, 226, 316], "highest_polar_longitudinal_frequency_cm-1": 437}, "structure": {"cell": {"a": 5.178}, "sites": [["Zn", "4e", 0.2276, 0.2276, 0.2276], ["O", "1a", 0, 0, 0], ["S", "3c", 0, 0.5, 0.5]], "relaxed_in": "r²SCAN", "starting_structure": "a calculated one from the Open Quantum Materials Database"}, "ground_state": {"method": "r²SCAN", "program": "dft", "energy_above_hull_meV_per_atom": 79, "magnetic_order": "none"}, "notes_on_the_results": {"notes": ["The k-mesh may be coarse for the vibrations. It wasn't refined further, since a small error in their forces would change the static permittivity by under 4%.", "Of the 4.06 that the ions add to the mean permittivity, 3.21 comes from the vibration at 280 cm⁻¹ (kinetic energy 65% S and 32% Zn) and 0.54 from that at 400 cm⁻¹ (87% O and 12% S). The polar vibrations' mean frequency, weighted by what each adds and taken over inverse squares, is 293 cm⁻¹. That leaves out those under 280 cm⁻¹, which together add only 0.07.", "The lowest optical vibration's kinetic energy is 83% Zn and 17% S, and the highest one's 87% O and 12% S."]}, "run_times": {"this_property": ["r²SCAN DFPT Γ-point phonons, permittivity and Born charges with their ground state (8 atoms, 108 k-points, 256-point k-mesh for the density and further k-points of its own for the field's response): 87 s on 4 vCPUs (AMD EPYC)."]}}